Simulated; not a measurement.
{"formula": "RbKCuCl4", "space_group": "P2_1/m", "property": "refractive index and optical absorption", "method": {"name": "r²SCAN+rVV10 by independent particles, moved to HSE06's gap, without excitons, local fields, phonons or spin–orbit coupling", "program": "dft", "known_error": "We have no test on magnets, and in our tests on 54 other crystals with direct gaps over 1.2 eV, it missed the refractive index measured below the gap by 3% on average."}, "notes": ["The onsets share the error of HSE06's gap. In our tests on 44 magnetic insulators of 3d metals, HSE06 missed the measured gap, mostly an edge of absorption, by 0.7 eV on average, and was usually too wide.", "The remaining notes are on the crystal's structure and ground state.", "Without a U, the gap in r²SCAN+rVV10 of a compound with moments on an open d shell can be several times too narrow.", "r²SCAN+rVV10 can choose the wrong magnetic order, or give one to a crystal that really has none."], "caution": "Some of these results are doubtful; see the notes after them.", "structure": {"cell": {"a": 6.655, "b": 6.625, "c": 9.245, "beta": 109.97}, "sites": [["Rb", "2e", 0.1795, 0.25, 0.4083], ["K", "2e", 0.2922, 0.25, 0.9636], ["Cu", "2e", 0.6928, 0.25, 0.7853], ["Cl", "2e", 0.8693, 0.25, 0.0476], ["Cl", "2e", 0.9223, 0.25, 0.6533], ["Cl", "4f", 0.5342, 0.0031, 0.273]], "relaxed_in": "r²SCAN+rVV10", "starting_structure": "a calculated one from the Alexandria database"}, "values": {"refractive_index_at_long_wavelengths": 1.73, "electronic_permittivity": 2.98, "refractive_index_at_589_nm": 1.84, "refractive_index_at_589_nm_by_polarisation": {"at 51° from c": 1.73, "at 31° from a": 1.74, "along b": 2.03}, "birefringence_at_long_wavelengths": 0.172, "birefringence_at_589_nm": 0.303, "abbe_number": null, "onset_of_direct_absorption_at_1_per_μm_eV": 2.46, "onset_above_band_gap_eV": 0.01, "onset_of_direct_absorption_at_10_per_μm_eV": 3.21, "direct_absorption_at_589_nm_per_μm": 0, "efficiency_of_an_ideal_solar_cell_0.5_μm_thick_by_direct_absorption_percent": 12.1}, "ground_state": {"method": "r²SCAN+rVV10", "program": "dft", "energy_above_hull_meV_per_atom": 50, "magnetic_order": "antiferromagnetic"}, "notes_on_the_results": {"notes": ["Every transition is moved up by 1.97 eV, which makes the least direct gap 2.46 eV, as in HSE06. That is also its band gap, to within 0.02 eV.", "The transition across r²SCAN+rVV10's least direct gap is forbidden or nearly so: its Kane energy 2|p|²/m is under 0.01 eV. No transition at that point up to 3.0 eV higher has a mean Kane energy of 1 eV.", "The polarisations' onsets lie close together: their spread, from where one reaches 1 per μm to where all do, is 0.01 eV.", "Up to 9 eV, the mean ε₂, smoothed by 0.1 eV, has 6 peaks, of which the lowest in energy and the most prominent are 0.74 at 2.5 eV, 3.4 at 3.3 eV, 0.84 at 5.6 eV and 1.1 at 6.4 eV.", "The mean index doesn't rise from 656 nm to 486, where it is 1.80 and 1.77, so it has no Abbe number.", "Sunlight (AM1.5G) offers 6.9 mA/cm² above the band gap of 2.45 eV, of which a film 500 nm thick on a mirror, with no reflection at its front, absorbs 6.1. With only the radiative loss of a perfect absorber with that gap, a film's efficiency would be 12.1%. That is as uncertain as the absorption near the edge.", "The shift exceeds the gap that it corrects, so the strength of the absorption near the edge is uncertain. Where that absorption is strong, the index is uncertain too, even at long wavelengths. In a magnet one shift for all transitions is crude, and those within an ion's own shell, which colour many such crystals, are missing."]}, "run_times": {"this_property": ["HSE06 single point with band energies (28 atoms, 12 k-points, bands at 7 k-points, spin-polarised): 98 s on 32 vCPUs (Intel Xeon).", "r²SCAN+rVV10 single point with independent-particle optics (28 atoms, 48 k-points, 24-point k-mesh for the optics, 266 bands, k·p interpolation between the k-points, spin-polarised): 3.2 min on 16 vCPUs (Intel Xeon).", "r²SCAN+rVV10 single point with independent-particle optics (28 atoms, 48 k-points, 1 k-point for the optics, 36 empty bands, spin-polarised): 1.7 min on 16 vCPUs (Intel Xeon).", "Together these used 2.2 vCPU-hours."]}}